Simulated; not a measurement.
{"formula": "Zn3BeSe4", "space_group": "I-42m", "property": "point defect", "of": {"defect": "V on Zn's site", "site": ["Zn", "4d", 0, 0.5, 0.25]}, "method": {"name": "HSE06 supercell at one k-point, with the atoms held where r²SCAN left them after a search in PBEsol, and corrected for its size", "program": "VASP 6.6.1, with our DFT code for the band gap and the permittivities, and pydefect 0.10.1 for the correction", "known_error": "Twelve levels of V to Ni in five semiconductors, none an oxide or halide, lay 0.2 eV too near the valence band on average and up to 0.75."}, "notes": ["VASP then ran HSE06 on five of the defect's structures and on the perfect cell, with the atoms held. Those are the states that were stable in r²SCAN or might become so, with any other spin that lay lowest in PBEsol but that neither of the two could hold, and the hybrid hasn't tested any other charge. The valence-band top is the perfect cell's highest level, moved by r²SCAN's step from its k-point to the true top, and the gap of 3.0 eV is HSE06's by our DFT code.", "Where V has a partly filled d or f shell, its levels are less sure, since its structures and spins come from semilocal functionals, and a hybrid too can misplace such a shell.", "Only the nearest neighbours are listed, so longer bonds may be left out.", "The remaining notes are on the crystal's structure and ground state.", "The gap in r²SCAN is typically 20 to 30% too narrow, by our tests."], "caution": "Some of these results are doubtful; see the notes after them.", "structure": {"cell": {"a": 5.542, "c": 11.049}, "sites": [["Zn", "2a", 0, 0, 0], ["Zn", "4d", 0, 0.5, 0.25], ["Be", "2b", 0, 0, 0.5], ["Se", "8i", 0.2342, 0.2342, 0.3815]], "relaxed_in": "r²SCAN", "starting_structure": "a calculated one from the Alexandria database"}, "values": {"host_band_gap_eV": 2.98, "stable_charges": [1, 0], "transition_levels": [{"charges": "+1/0", "above_valence_band_eV": 1.3, "below_conduction_band_eV": 1.68}]}, "ground_state": {"method": "r²SCAN", "program": "our DFT code", "energy_above_hull_meV_per_atom": 10, "magnetic_order": "none"}, "notes_on_the_results": {"notes": ["Charges from +3 to −3 were calculated, in a supercell of 48 atoms whose images lie 10.4 Å apart. There, at one mean-value k-point, away from Γ, VASP relaxed 38 defect structures with PBEsol, and then, with r²SCAN, the best at each charge that the defect held. A relaxation stops, often at its first step in the second functional, once it is predicted to gain under 4 meV more in the first or 8 meV in the second, and that gain is counted. One that runs out of steps may have up to 50 meV left. The size correction (after Kumagai and Oba) uses a static permittivity of 9.0 to 9.1 by axis. Of two sites it is on the one that is lowest at a charge of +3, by 0.06 eV in PBEsol. Its other charges were started only there, and on another site its levels may differ.", "As the Fermi level rises through the gap, the defect's charge goes from +1 to 0. (+1/0) lies 1.30 eV above the valence-band top and 1.68 eV below the conduction-band bottom. No negative state was found to be stable in the gap (though the crossing (0/−1) lies only 0.21 eV inside the conduction band).", "Counting from the valence-band top, the study from r²SCAN's energies, in the same gap, has (+1/0) at 1.49 eV.", "At a charge of +1, with two unpaired electrons and 90% of the atoms' spin on one V, it has 4 Se at 2.46 Å, where Zn had 4 Se at 2.44 Å. At a charge of 0, with three unpaired electrons and 95% of the atoms' spin on one V, it has 4 Se at 2.50 to 2.53 Å, where Zn had 4 Se at 2.44 Å.", "HSE06 often makes so wide a gap too narrow, by a few tenths of an eV or, in the widest, by over 2 eV, so levels may lie further from one edge or both than is given, and one just inside the true gap may be missed."]}, "run_times": {"this_property": ["Our DFT code, r²SCAN single point (8 atoms, 75 k-points): 7 s on 4 vCPUs (AMD EPYC).", "Our DFT code, HSE06 single point (8 atoms, 75 k-points): 23 s on 16 vCPUs (AMD EPYC).", "Our DFT code, r²SCAN single point with band energies (8 atoms, 147 k-points, bands at 4 k-points): 8 s on 4 vCPUs (AMD EPYC).", "Our DFT code, r²SCAN DFPT Γ-point phonons, permittivity and Born charges with their ground state (8 atoms, 5×5×5 k-mesh, further k-points of its own for the field's response): 26 s on 16 vCPUs (AMD EPYC).", "pydefect, finite-size charge corrections, 45 runs: 2 to 3 s each on 4 vCPUs, summing to 98 s.", "Its runs, timed or not, include those on the perfect crystal, and the semilocal search for the defect's structures."]}}